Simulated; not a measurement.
{"property": "hyperfine couplings of a paramagnetic defect, as ESR and ENDOR would see them", "host": "cubic BN", "formula": "BN", "defect": "Fe on a site of B", "symbol": "Fe_B", "charge": 0, "spin_S": "5/2", "method": "Every coupling is calculated by DFT, and not measured, in the plane-wave PAW program VASP 6.6.1 (a patched build), with the tensors as in Szász, Hornos, Marsman and Gali (Phys. Rev. B 88, 075202). Each is under its method's name: the screened hybrid HSE06; DD-PBE0, an unscreened hybrid with a share of 1/ε∞ = 0.224 of exact exchange (with ε∞ from r²SCAN in our DFT code); the meta-GGA r²SCAN; or the GGA PBEsol. With less exact exchange a trapped carrier tends to spread further. The cell has 216 sites, on r²SCAN's lattice from our DFT code, with the Γ point alone, a cutoff of 400 eV and the PAW files B, Fe_pv and N. The starting structure and the spin came from an earlier search over sites, shapes and spins, in r²SCAN and HSE06 in our DFT code. HSE06 relaxed it at that spin, aiming at forces under 0.05 eV/Å. Each method was then made self-consistent at that one structure and spin, from HSE06's orbitals. The contact term includes VASP's perturbative term for the core's polarisation at B, Fe and N, which VASP finds with a GGA's potential in every method. No zero-field splitting is given, since this method can't give one for spins on heavier atoms or on separate anions. The calculation is scalar-relativistic, with no spin–orbit coupling, and so has no g shift and no orbital term. It has no vibrations either. Nuclear spins, moments and abundances are from EasySpin's table, after Stone (IAEA INDC(NDS)-0658 and 0650).", "lab_check": "For transition-metal guests' own nuclei, the method missed its check against 28 measured couplings: HSE06's median error in a coupling's size was 39%, with 8 within 30%. DD-PBE0's was 39%, r²SCAN's 51% and PBEsol's 48%. Even the 16 d³ and d⁵ ions of V to Fe, which have little orbital moment, were all too small in size in HSE06, by 30 to 57%. The 5 d⁷ and d⁸ ions of Co, Ni and Cu, whose orbital term is left out, were all too large, by 15 to 216%. For nuclei other than transition-metal guests' own, the method passed its check against 73 measured couplings of 45 centres: HSE06's median error in a coupling's size was 7%, with 65 within 30%. DD-PBE0's was 7%, r²SCAN's 10% and PBEsol's 19%. HSE06's median error in 16 measured quadrupole couplings' sizes was 8%, and 58 of 71 centres had the point group of their source's model. Signs weren't checked, and many of the measured values were read from abstracts or from others' tables. Another 8 measured centres have no finished calculation.", "known_error": "In tests in HSE06 on a few centres, the largest coupling of the atom with the most spin changed by up to 7% in a cell twice as large (5 centres, in SiC, AlN, Si₃N₄ and HfO₂), by up to 3% with a higher cutoff and finer grids (9 centres), and by under 1% when relaxed further (10). In the first two of those tests, weaker couplings changed by up to 11% and 6%. All of those were at the Γ point. For five more centres in smaller cells of InGaZnO₄, In₂O₃ and ZnO, three of them at a mean-value point, the higher cutoff and finer grids changed none by over 4%. In narrower gaps the spin reaches further, and the errors are larger: for Se⁺ in Si, in PBEsol, 512 sites on a mesh changed the nearest Si's coupling by about 20%, and a weaker one by over a factor of two. Each PAW file was tested on a few small radicals or free ions, against all-electron X2C in PySCF in the same functional, with the coupling's operator by our own code. Each isotope below has VASP's error in a for the worst test with s-like spin, and for the worst with pure p or d spin, whose a comes from polarisation alone, where there was such a test. Those errors are percentages of the all-electron HSE06 value, and a positive one lies on the side away from zero. With p or d spin, much of r²SCAN's and PBEsol's difference from HSE06 in a is this error in the core's treatment, so b and the atoms' spins compare the functionals more fairly. The field gradients weren't tested in that way. Quadrupole couplings of B, Zn, Ga, Ge and In may be somewhat off. Searching 47 defects again, with three times the random moves, found a state that was over 0.1 eV lower at 5 of their 154 stable charges (3%), all in oxides.", "definitions": "Couplings are for H = S·A·I, with the state's whole spin S, and include the sign of the isotope's magnetic moment. The isotropic part a is the contact term. The axial part b is half of the dipolar principal value of largest size, so an axial tensor has a + 2b along its axis and a − b across it. At g = 2, 28.0 MHz splits a line by 1 mT. Vzz is the electric field gradient's principal value of largest size, and η is |Vxx − Vyy|/|Vzz|. In the methods other than HSE06, b and Vzz are from the principal values whose axes lie nearest to HSE06's. An atom's spin is the net spin, in electrons, of all the space that is nearer to it than to any other atom, so a vacancy's is shared among its neighbours. The parts by angular momentum are those within its PAW sphere, which misses much of a diffuse orbital and can take in some of a neighbour's. Places are in Å from the defect's middle. They and the axes are in the Cartesian frame of the primitive cell below. A small v is a vacancy.", "notes": ["Spin lies in the d shell of Fe. Except in high-spin d⁵ and octahedral d³, the missing orbital term can change its couplings by up to a factor of three, or even their sign."], "structure_in_HSE06": {"in_words": "One Fe lies on a 4-fold site of B, with 4 N at 1.81 Å.", "atoms_as_element_x_y_z_spin": ["Fe 0.00 0.00 0.00 3.94", "N 1.04 -1.05 -1.04 0.17", "N -1.05 1.04 -1.04 0.17", "N 1.04 1.04 1.05 0.17", "N -1.05 -1.05 1.05 0.17"]}, "spin_on_all_atoms_by_element": {"HSE06": {"B": 0.16, "Fe": 3.94, "N": 0.9}, "DD-PBE0": {"B": 0.17, "Fe": 3.91, "N": 0.92}, "r²SCAN": {"B": 0.17, "Fe": 3.79, "N": 1.03}, "PBEsol": {"B": 0.26, "Fe": 3.62, "N": 1.12}}, "isotopes": {"⁵⁷Fe": {"I": "1/2", "γ/2π_MHz/T": 1.379, "natural_abundance_percent": 2.119, "tests_on_radicals": {"with pure d spin": {"all_electron_a_in_HSE06_MHz": -40.0, "VASP's_error_percent": {"HSE06": -3, "r²SCAN": 23, "PBEsol": 2}}}}, "¹⁴N": {"I": "1", "γ/2π_MHz/T": 3.078, "Q_barn": 0.02044, "natural_abundance_percent": 99.632, "tests_on_radicals": {"with s-like spin": {"all_electron_a_in_HSE06_MHz": 127, "VASP's_error_percent": {"HSE06": 2, "r²SCAN": 13, "PBEsol": 5}}, "with pure p spin": {"all_electron_a_in_HSE06_MHz": 26.2, "VASP's_error_percent": {"HSE06": 6, "r²SCAN": 67, "PBEsol": 22}}, "VASP's_error_in_b_in_HSE06_percent": 3}}, "¹¹B": {"I": "3/2", "γ/2π_MHz/T": 13.663, "Q_barn": 0.04059, "natural_abundance_percent": 80.1, "tests_on_radicals": {"with s-like spin": {"all_electron_a_in_HSE06_MHz": 375, "VASP's_error_percent": {"HSE06": 1, "r²SCAN": 2, "PBEsol": 4}}, "with pure p spin": {"all_electron_a_in_HSE06_MHz": -22.0, "VASP's_error_percent": {"HSE06": 99, "r²SCAN": -81, "PBEsol": 5}}, "VASP's_error_in_b_in_HSE06_percent": 2}}}, "about_the_shells": "No symmetry was imposed on the runs. The approximate point group has those of the crystal's operations that keep the nearby atoms within 0.07 Å (0.2 Å in a flexible network, if its bonds match), and the main spins and their couplings within 15%, in HSE06 or on a mesh if one was run. Spins and tensors are averaged over it, since the supercell and its k-point often have less symmetry than the defect. Where they split like nuclei by more than that, the group found is too low. A shell is the nuclei of one element that lie about as far from the defect's middle and whose principal values match within about 5% of the largest, by symmetry or by chance. Its values are their mean, and its place, neighbours and axis are those of one of them. Only the defect's own atoms, those with the most spin and the most strongly coupled are given, and none that lies nearly as close to the defect's image in the next cell. The values are for one frozen structure, whose spin can be gathered on fewer atoms than ESR finds. A real centre that hops or tunnels between like distortions shows their average, and one on another of the host's sites may differ.", "approximate_point_group": "Td", "shells": [{"nucleus": "⁵⁷Fe", "count": 1, "role": "the defect's own and the one with the most spin in HSE06", "place_Å": "0.00 0.00 0.00", "neighbours": "4 N at 1.81 Å", "spin_on_each_atom": {"HSE06": 3.939, "DD-PBE0": 3.912, "r²SCAN": 3.792, "PBEsol": 3.622}, "spin_in_its_sphere_in_HSE06": {"s": 0.016, "p": 0.186, "d": 3.688}, "isotropic_a_MHz": {"HSE06": -12.7, "DD-PBE0": -12.6, "r²SCAN": -8.53, "PBEsol": -8.97}, "core's_part_of_a_in_HSE06_MHz": -24.6, "axial_b_MHz": {"HSE06": 0.0, "DD-PBE0": 0.0, "r²SCAN": 0.0, "PBEsol": 0.0}, "principal_values_in_HSE06_MHz": [-12.7, -12.7, -12.7]}, {"nucleus": "¹⁴N", "count": 4, "place_Å": "1.04 -1.05 -1.04", "from_the_nearest_atom_with_the_most_spin_Å": 1.81, "neighbours": "3 B at 1.53 Å and 1 Fe at 1.81 Å", "spin_on_each_atom": {"HSE06": 0.175, "DD-PBE0": 0.178, "r²SCAN": 0.196, "PBEsol": 0.208}, "spin_in_its_sphere_in_HSE06": {"s": 0.005, "p": 0.114}, "isotropic_a_MHz": {"HSE06": 2.12, "DD-PBE0": 2.03, "r²SCAN": 2.9, "PBEsol": 1.01}, "core's_part_of_a_in_HSE06_MHz": -1.92, "axial_b_MHz": {"HSE06": 1.75, "DD-PBE0": 1.77, "r²SCAN": 1.89, "PBEsol": 1.8}, "principal_values_in_HSE06_MHz": [5.62, 0.37, 0.37], "axis_of_b_in_HSE06": "0.58 -0.58 -0.58", "quadrupole_coupling_eQVzz/h_MHz": {"HSE06": -1.68, "DD-PBE0": -1.67, "r²SCAN": -1.63, "PBEsol": -1.42}, "η_in_HSE06": 0.0}, {"nucleus": "¹¹B", "count": 12, "place_Å": "1.84 -1.84 -0.02", "from_the_nearest_atom_with_the_most_spin_Å": 2.61, "neighbours": "4 N at 1.53 to 1.58 Å", "spin_on_each_atom": {"HSE06": 0.012, "DD-PBE0": 0.013, "r²SCAN": 0.013, "PBEsol": 0.018}, "spin_in_its_sphere_in_HSE06": {"s": 0.002, "p": 0.003}, "isotropic_a_MHz": {"HSE06": 1.64, "DD-PBE0": 1.69, "r²SCAN": 1.65, "PBEsol": 2.2}, "core's_part_of_a_in_HSE06_MHz": -0.02, "axial_b_MHz": {"HSE06": 1.28, "DD-PBE0": 1.28, "r²SCAN": 1.26, "PBEsol": 1.25}, "principal_values_in_HSE06_MHz": [4.2, 0.56, 0.17], "axis_of_b_in_HSE06": "-0.70 0.70 -0.12", "quadrupole_coupling_eQVzz/h_MHz": {"HSE06": 0.26, "DD-PBE0": 0.26, "r²SCAN": 0.26, "PBEsol": 0.23}, "η_in_HSE06": 0.75}, {"nucleus": "¹⁴N", "count": 12, "place_Å": "2.74 -2.74 -0.91", "from_the_nearest_atom_with_the_most_spin_Å": 3.98, "neighbours": "4 B at 1.54 to 1.57 Å", "spin_on_each_atom": {"HSE06": 0.011, "DD-PBE0": 0.011, "r²SCAN": 0.014, "PBEsol": 0.015}, "spin_in_its_sphere_in_HSE06": {"s": 0.001, "p": 0.008}, "isotropic_a_MHz": {"HSE06": 0.8, "DD-PBE0": 0.82, "r²SCAN": 0.98, "PBEsol": 0.99}, "core's_part_of_a_in_HSE06_MHz": -0.12, "axial_b_MHz": {"HSE06": 0.21, "DD-PBE0": 0.21, "r²SCAN": 0.24, "PBEsol": 0.25}, "principal_values_in_HSE06_MHz": [1.22, 0.6, 0.58], "axis_of_b_in_HSE06": "0.68 -0.68 -0.25", "quadrupole_coupling_eQVzz/h_MHz": {"HSE06": -0.34, "DD-PBE0": -0.34, "r²SCAN": -0.33, "PBEsol": -0.3}, "η_in_HSE06": 0.1}, {"nucleus": "¹¹B", "count": 6, "place_Å": "0.00 -3.61 0.00", "from_the_nearest_atom_with_the_most_spin_Å": 3.61, "neighbours": "4 N at 1.56 Å", "spin_on_each_atom": {"HSE06": 0.0, "DD-PBE0": 0.0, "r²SCAN": 0.0, "PBEsol": 0.0}, "isotropic_a_MHz": {"HSE06": -0.03, "DD-PBE0": -0.02, "r²SCAN": -0.05, "PBEsol": -0.01}, "core's_part_of_a_in_HSE06_MHz": 0.0, "axial_b_MHz": {"HSE06": 0.53, "DD-PBE0": 0.53, "r²SCAN": 0.52, "PBEsol": 0.51}, "principal_values_in_HSE06_MHz": [1.03, -0.58, -0.54], "axis_of_b_in_HSE06": "0.00 1.00 0.00", "quadrupole_coupling_eQVzz/h_MHz": {"HSE06": -0.04, "DD-PBE0": -0.04, "r²SCAN": -0.05, "PBEsol": -0.05}}, {"nucleus": "¹¹B", "count": 12, "place_Å": "-3.62 0.00 -3.62", "from_the_nearest_atom_with_the_most_spin_Å": 5.13, "neighbours": "4 N at 1.54 to 1.57 Å", "spin_on_each_atom": {"HSE06": 0.001, "DD-PBE0": 0.002, "r²SCAN": 0.002, "PBEsol": 0.002}, "spin_in_its_sphere_in_HSE06": {"p": 0.001}, "isotropic_a_MHz": {"HSE06": 0.17, "DD-PBE0": 0.18, "r²SCAN": 0.23, "PBEsol": 0.23}, "core's_part_of_a_in_HSE06_MHz": -0.03, "axial_b_MHz": {"HSE06": 0.18, "DD-PBE0": 0.18, "r²SCAN": 0.19, "PBEsol": 0.19}, "principal_values_in_HSE06_MHz": [0.53, -0.08, 0.06], "axis_of_b_in_HSE06": "0.70 0.12 0.70", "quadrupole_coupling_eQVzz/h_MHz": {"HSE06": 0.12, "DD-PBE0": 0.12, "r²SCAN": 0.12, "PBEsol": 0.11}}, {"nucleus": "¹¹B", "count": 12, "place_Å": "3.62 -1.81 -1.81", "from_the_nearest_atom_with_the_most_spin_Å": 4.44, "neighbours": "4 N at 1.55 to 1.57 Å", "spin_on_each_atom": {"HSE06": 0.0, "DD-PBE0": 0.0, "r²SCAN": 0.0, "PBEsol": 0.0}, "isotropic_a_MHz": {"HSE06": -0.06, "DD-PBE0": -0.06, "r²SCAN": -0.1, "PBEsol": -0.06}, "core's_part_of_a_in_HSE06_MHz": 0.01, "axial_b_MHz": {"HSE06": 0.29, "DD-PBE0": 0.29, "r²SCAN": 0.29, "PBEsol": 0.28}, "principal_values_in_HSE06_MHz": [0.51, -0.37, -0.33], "axis_of_b_in_HSE06": "0.88 -0.34 -0.34", "quadrupole_coupling_eQVzz/h_MHz": {"HSE06": -0.1, "DD-PBE0": -0.1, "r²SCAN": -0.1, "PBEsol": -0.1}}], "agreement_between_methods": {"about": "Each is against HSE06. The overlap is 1 − Σ|s − s′|/Σ(|s| + |s′|) over all atoms, and is 1 where their spins are the same. The counts and the mean are over the shells above that have a principal value of 5 MHz or more in HSE06, and the mean is of the changes' sizes, in the principal value whose axis lies nearest to that of HSE06's largest. DD-PBE0 has nearly HSE06's share of exact exchange in this host, so their agreement is little test.", "DD-PBE0": {"overlap_of_the_atoms'_spins": 0.99, "shells_with_the_same_sign_of_a": "2 of 2", "same_strongest_shell": true, "mean_change_in_the_largest_principal_value_percent": 1}, "r²SCAN": {"overlap_of_the_atoms'_spins": 0.97, "shells_with_the_same_sign_of_a": "2 of 2", "same_strongest_shell": true, "mean_change_in_the_largest_principal_value_percent": 26}, "PBEsol": {"overlap_of_the_atoms'_spins": 0.94, "shells_with_the_same_sign_of_a": "2 of 2", "same_strongest_shell": true, "mean_change_in_the_largest_principal_value_percent": 24}}, "host_crystal": {"space_group": "F-43m", "primitive_cell_Å": ["1.8049 -1.8049 0.0000", "-1.8049 0.0000 -1.8049", "1.8049 1.8049 0.0000"], "supercell_matrix": [[-3, 0, 3], [-3, 0, -3], [-3, -6, -3]], "nearest_image_Å": 10.8}, "run_times": ["a rough start in PBEsol or PBEsol+U, an HSE06 relaxation, and the couplings in HSE06 and then in the three other methods, in VASP (216 atoms): 1,388 s on 16 vCPUs (Intel Xeon)."]}